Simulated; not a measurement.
{"formula": "Ba2(O2)F2", "space_group": "C2/m", "property": "Bader charges", "method": {"name": "r²SCAN, with Bader's analysis of the density", "program": "our DFT code", "known_error": "In our tests on over 100 crystals, our DFT code's and VASP's mean charges of an element differed by 0.01 e in the median, and by about 0.3 e at most, in perchlorates, where our DFT code's match a calculation with all the electrons."}, "notes": ["A Bader charge is not an oxidation state: in a salt it's usually smaller, and in an alloy it also counts how the atoms share the space.", "Our own script averages the atoms' charges, and gives any maximum of the density on a bond between two like atoms of a non-metal or metalloid to those atoms.", "The remaining notes are on the crystal's structure and ground state.", "The gap in r²SCAN is typically 20 to 30% too narrow, by our tests."], "caution": "The crystal's structure or ground state is in some doubt; see the notes after the results.", "values": {"mean_charges_e": {"Ba": 1.65, "O": -0.79, "F": -0.86}, "mean_basin_volumes_Å3": {"Ba": 24.6, "O": 14.2, "F": 16.9}}, "structure": {"cell": {"a": 6.903, "b": 4.712, "c": 6.966, "beta": 93.76}, "sites": [["Ba", "4i", 0.1976, 0, 0.7599], ["O", "4g", 0, 0.342, 0], ["F", "4i", 0.1824, 0, 0.3742]], "relaxed_in": "r²SCAN", "starting_structure": "a calculated one from the Open Quantum Materials Database"}, "ground_state": {"method": "r²SCAN", "program": "our DFT code", "energy_above_hull_meV_per_atom": 43, "magnetic_order": "none"}, "notes_on_the_results": {"notes": ["The remaining notes are on the crystal's structure and ground state.", "Another structure of this formula, one from OQMD in space group C2/m too but with its atoms arranged differently, lies 25 meV per atom below the crystal."]}, "run_times": {"this_property": ["Our DFT code, r²SCAN single point with Bader charges (6 atoms, 360 k-points): 7 s on 4 vCPUs (AMD EPYC)."]}}